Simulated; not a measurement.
{"material": "amorphous Si₂₀In₁₂Te₆₈", "nominal_atomic_percent": {"In": 12.0, "Si": 20.0, "Te": 68.0}, "how_its_cells_were_made": "A learned potential (a NEP) cooled 6 melts of about 100 atoms (starting temperature 1200 K) at 0.7 K/ps, under 0.3 GPa, and another, PET-MAD, annealed them. VASP, in r²SCAN+rVV10 without spin, then relaxed each glass's atoms and volume at 0 K. The melts were cooled under a load, which was chosen to bring six trial glasses near their measured densities. So fast a quench leaves more disorder than a real glass has, and the composition may really crystallise or unmix.", "cells": 6, "density": {"method": "The volume that VASP's r²SCAN+rVV10 gave after the learned potential's quench.", "known_error": "It was about 4% under the measured density in 32 chalcogenide glasses and films.", "g_per_cm3": 4.96}, "thermal_conductivity": {"method": "Calculated by the harmonic theory of Allen and Feldman, in r²SCAN+rVV10 without spin, by our plane-wave PAW DFT code. That relaxed each cell's atoms again at its volume, to 0.003 eV/Å, and found its force constants by perturbation theory, at 300 eV and Γ. They were interpolated to 4×4×4 wavevectors, with the long-ranged forces of the Born charges. Those forces are left out in cells 2 and 3, where the filled and empty levels at that k-point, which may be a defect's, lie within 0.5 eV, and the levels there are smeared by 0.05 eV. A mode's diffusivity sums its couplings to the others by the heat flux, and we gave that sum's delta function a Gaussian's standard deviation of 0.32 meV, which is four spacings of the lower half of the modes. The modes have Bose–Einstein statistics, and the structure is frozen at every temperature. Anharmonicity, the long free paths of sound waves, any electrons' heat and a film's interfaces are left out.", "known_error": "It usually reads low, and it failed its check on changes. For about 35 chalcogenide glasses and films at room temperature, it gave a median of about 0.75 of the measured value, and 0.6 to 1.15 for eight in ten. Most bulk selenides read about 0.7, as did Ge₂Sb₂Te₅, the best-measured film, while one laboratory's films and two Te-rich glasses mostly read high. It followed the changes among bulk Ge–Ga–Se glasses, but among like tellurides it did worse than assuming none. Other temperatures are unchecked, and many such glasses soften or crystallise below 600 K.", "numerical_tests": "In tests on about ten chalcogenide cells, another k-point moved the value at 300 K by up to 4%, and the recommended 500 eV by about 1% at most. Leaving out the Born charges' forces lowered it by 2 to 6%. VASP's force constants, with our own sum, gave 7% more in one cell. Twice the atoms moved GeSe₂'s by −1 ± 3%.", "at_300_k_w_per_m_k": 0.115, "its_standard_error_over_the_cells": 0.002, "by_cell_at_300_k_w_per_m_k": {"1": 0.114, "2": 0.112, "3": 0.119, "4": 0.107, "5": 0.113, "6": 0.122}, "thermal_diffusivity_at_300_k_mm2_per_s": 0.104, "by_temperature_w_per_m_k": {"100 K": 0.107, "150 K": 0.111, "200 K": 0.113, "250 K": 0.114, "300 K": 0.115, "400 K": 0.115, "500 K": 0.115, "600 K": 0.116}}, "minimum_thermal_conductivity": {"method": "Cahill and Pohl's formula, for comparison, with the speeds of sound from Voigt's averages of VASP's r²SCAN+rVV10 elastic constants. For those a learned potential proposed how the ions follow a strain.", "known_error": "It reads high. For about 35 chalcogenides, the value at 300 K was a median 1.3 times the measured one, and 1.1 to 2.1 for eight in ten. Such cells' Young's moduli average about 14% under the measured ones, so the speeds are probably a little low.", "longitudinal_and_transverse_speeds_km_per_s": [2.22, 1.22], "at_300_k_w_per_m_k": 0.24, "at_high_temperature_w_per_m_k": 0.24}, "thermodynamics": {"method": "Our harmonic sums over the same r²SCAN+rVV10 modes of our DFT code, at constant volume.", "known_error": "They weren't checked against measurements. They leave out anharmonicity, expansion, the glass transition and the configurational entropy.", "heat_capacity_j_per_g_k": {"100 K": 0.17, "150 K": 0.196, "200 K": 0.209, "250 K": 0.217, "300 K": 0.222, "400 K": 0.227, "500 K": 0.23, "600 K": 0.231}, "vibrational_entropy_at_300_k_j_per_k_and_mole_of_atoms": 44.4, "zero_point_energy_mev_per_atom": 25.7}, "vibrations": {"method": "Our sums over the same harmonic r²SCAN+rVV10 modes and Allen–Feldman diffusivities of our DFT code, with the cells pooled. A participation ratio is 1 where all atoms share a mode's energy equally.", "known_error": "They weren't checked against measurements. In four cells of various glasses, VASP's wavenumbers agreed within about 5 cm⁻¹ (root mean square). So small a cell describes the lowest band poorly, and overstates a localised mode's participation ratio.", "columns": ["per cent of the modes", "their mean diffusivity in mm²/s", "per cent of the conductivity at 300 K", "their mean participation ratio at Γ", "per cent of the infrared intensity at Γ, by the Born charges of cells 1, 4, 5 and 6"], "by_wavenumber_per_cm": {"0 to 50": [22.1, 0.259, 58.0, 0.4, 3.5], "50 to 100": [29.4, 0.113, 33.4, 0.36, 8.0], "100 to 150": [17.8, 0.029, 5.1, 0.17, 13.2], "150 to 200": [10.8, 0.012, 1.3, 0.07, 12.8], "200 to 250": [1.3, 0.002, 0.0, 0.04, 2.4], "250 to 300": [1.3, 0.004, 0.0, 0.03, 5.5], "300 to 350": [8.2, 0.016, 1.1, 0.05, 34.1], "350 to 400": [7.6, 0.018, 1.1, 0.06, 19.1], "400 to 450": [0.5, 0.002, 0.0, 0.02, 0.9], "450 to 500": [1.1, 0.002, 0.0, 0.03, 0.5], "500 to 550": [0.1, 0.0, 0.0, 0.03, 0.0]}}, "dielectric_response": {"method": "Perturbation theory in r²SCAN+rVV10 by our DFT code, on one shifted k-point, with the ions' part from the harmonic modes at Γ. One soft mode can dominate that part in a cell, so these are medians over cells 1, 4, 5 and 6.", "known_error": "These weren't checked against measurements, and defect levels in a quenched cell's gap can inflate them. In 99 chalcogenide cells the electronic constant was a median 6% above that of a method in VASP, and the static one 9%. In cells 1, 5 and 6, the program warned that the k-points may be too few for this response.", "electronic_dielectric_constant": 10.1, "static_dielectric_constant": 18.9, "mean_born_charges_e": {"In": 2.7, "Si": 1.89, "Te": -1.03}}, "run_times": ["r²SCAN+rVV10 relaxation, perturbation theory with a field and Allen–Feldman sums in our DFT code, 4 runs (100 atoms): 2,419 to 2,749 s each on 16 vCPUs (AMD EPYC).", "r²SCAN+rVV10 relaxation, perturbation theory and Allen–Feldman sums in our DFT code, 2 runs (100 atoms): 2,860 to 3,021 s each on 16 vCPUs (AMD EPYC)."]}